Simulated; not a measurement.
{"title": "Surface group's replacement, on hydroxylated monoclinic HfO₂(-111), with 2.3 terminal OH and 2.3 bridging OH per nm²: HCOOH replaces a surface OH with O₂CH, releasing H₂O", "sort": "surface group's replacement", "process": "Steps of this sort occur in a surface's treatment before or during atomic layer deposition. These molecules and this surface are one of many combinations that were calculated for comparison, and need not be a working process.", "equation": "OH* + HCOOH → O₂CH* + H₂O", "notation": "A star marks what is bound to the surface.", "surface": "hydroxylated monoclinic HfO₂(-111), with 2.3 terminal OH and 2.3 bridging OH per nm²", "molecules": ["HCOOH, formic acid", "H₂O, water"], "series": [{"series": "on several surfaces: HCOOH replaces a surface OH with O₂CH, releasing H₂O", "what_changes": "the surface", "here": "hydroxylated monoclinic HfO₂(-111), with 2.3 terminal OH and 2.3 bridging OH per nm²"}, {"series": "on hydroxylated monoclinic HfO₂(-111), with 2.3 terminal OH and 2.3 bridging OH per nm²: HY replaces a surface OH with Y, releasing H₂O", "what_changes": "the molecule HY", "here": "HCOOH"}], "method": {"slab": "The slab was cut from the bulk crystal, with 3 trilayers, of which the lowest is held. Water was split on it, at places that were sought with the learned potential PET-MAD and ranked in r²SCAN+rVV10. Its back has the same ending, which is held too. The cell has r²SCAN+rVV10's own lattice constants. A terminal OH can lean over to bridge two Hf at almost no change of energy, so an adsorbate can move it. On the like face of ZrO₂ every OH is bridging. For this record DFT relaxed all but the 45 held atoms of the slab's 126 (Hf₃₆H₁₂O₇₈), in a periodic cell of 11.87 by 12.09 Å at 114° (1.31 nm²) that is 27.5 Å high. Any DFT that went into making the slab beforehand, as for its lattice constants, was done in our DFT code, another plane-wave PAW code.", "dft": "Plane-wave PAW DFT in VASP 6.6.1, with a cutoff of 500 eV, the Γ point alone, Gaussian smearing of 0.01 eV and a dipole correction. Each gas is one molecule in a box, at the same cutoff. The PAW datasets are VASP's C_GW_new, H_GW, Hf_sv_GW and O_GW_new, whose projectors are applied in real space on slabs. Structures were converged on r²SCAN+rVV10's own forces, to 0.03 eV/Å unless a doubt says otherwise, by our optimiser, in which a learned potential only chooses the next point. Each energy is then a single point from a fresh start, with its total moment held at a whole number. Where a closed shell on a slab had orbitals that polarise easily, or a narrow gap, a start with opposed moments was tried too, and a triplet if that won, if the gap was narrow or, in r²SCAN+rVV10, if one atom had filled and empty levels close together. A molecule with a small gap was tried at other total moments. Other methods began from r²SCAN+rVV10's moments, and on a slab kept an open shell's total. The lowest state is given, and that search can miss a lower one. The values in HSE06-D3(BJ), rev-vdW-DF2 and RPBE are such single points on r²SCAN+rVV10's structures, and not those methods' own minima or saddles. RPBE has no dispersion term, so can put a state that dispersion binds, as it does a large adsorbed molecule, far too high. Short launches in RPBE start each run, seed its spins, and print the charges of r²SCAN+rVV10's orbitals, which they then hold still. Their energies and forces, of which VASP can warn, aren't used.", "search": "Paths were searched with the potential PET-MAD (PET-MAD-S 1.6, learned from r²SCAN without spin), with D3(BJ) added. From 4 choices of reacting atoms it relaxed 224 poses with the bonds half made, tried to climb from 34 of them to saddles, and drove the bonds from 20 other starts, and found 21 paths, repeats included. The choices were of these sorts: in place of an OH bonded to one Hf, with the molecule's hydrogen going straight to the OH; in place of an OH bonded to one Hf, with the acid's other oxygen binding; at a Hf atom bonded to six O, beside an OH bonded to one Hf, with the molecule's hydrogen going straight to the OH; at a Hf atom bonded to six O, beside an OH bonded to one Hf, with the acid's other oxygen binding. A second learned potential made 155 further searches for saddles and relaxed 200 poses of the adsorbed gas. One of the lowest paths was then tried in DFT. A lower path, or another reaction altogether, may exist. Any barrier between the gas and the path's start wasn't searched for in DFT.", "zero_point_terms": "They are harmonic, from the vibrations of 16 atoms at and around the reacting bonds, with all the others held. Each is for r²SCAN+rVV10's own states, and needn't suit a method whose value is between others. DFT's are from central differences of 0.03 Å, which soften the turning of an X–H, so that a free H₂'s or HF's reads up to about 200i cm⁻¹. "}, "known_errors": ["This sort of step hasn't been checked against measurements. Where 17 of our saddles' energies from the gas were set against experiments, mostly for small molecules on silicon and metals, r²SCAN+rVV10 was off by 0.38 eV on average (70% of their mean size), and too low in 16. On the same structures the error was 0.30 eV (55%) in rev-vdW-DF2, 0.28 eV (51%) in RPBE. These checks, and any counts of repeated searches, are from calculations in our DFT code, another code. On our DFT code's structures for 81 cases, VASP's barriers and energies differed from that code's by a mean 0.016 eV in r²SCAN+rVV10 (1.4% of their mean size), by 0.009 eV or less in HSE06-D3(BJ) and RPBE (under 1%), and by 0.031 eV in rev-vdW-DF2 (3%). In the 38 quickest of 64 cases that were repeated whole, r²SCAN+rVV10's values differed by a median 0.013 eV (1%). But three of those searches ended with another path or site, and had values up to fourfold, or 1.5 eV, apart.", "In 97 random steps of this kind, searched with one potential, a second search with twice the tries found a path more than 0.1 eV lower, or one with no barrier, in 16, where barriers averaged 0.9 eV. Three slower ones hadn't ended, and neither search can find a mechanism that wasn't among its routes.", "In our DFT code, a finer k-mesh moved barriers and reaction energies by under 0.01 eV on average (under 1%), and by 0.17 eV at most.", "Energies are electronic ones, extrapolated to no smearing, with no zero-point, thermal or entropy terms and no spin–orbit coupling. They hold for this slab and coverage, and the slab's size wasn't varied for this case."], "reacting_bonds": {"site_and_mechanism": "at a Hf atom bonded to six O, beside an OH bonded to one Hf, with the acid's other oxygen binding", "bonds_to_form": ["H130–O121", "Hf108–O129"], "bonds_to_break": ["O127–H130"], "bonds_free_to_break_or_stay": ["Hf97–O121"]}, "outcome": "No barrier was found along this path. DFT followed it downhill to the reacted state. It starts 0.32 eV below the reactants apart, with the gas's nearest atom 2.6 Å from one of the surface's. The path's largest rise is from the path's end to the products apart.", "values": [{"quantity": "barrier from the path's start to its end", "definition": "No saddle was found, in r²SCAN+rVV10. The other methods didn't test that.", "eV": {"r²SCAN+rVV10": 0.0}}, {"quantity": "largest rise", "definition": "Each method's own largest rise from one state to a later one, between the reactants and the products, among the states that it calculated. In r²SCAN+rVV10 it's from the path's end to the products apart.", "eV": {"r²SCAN+rVV10": 1.05, "HSE06-D3(BJ)": 1.01, "rev-vdW-DF2": 0.95, "RPBE": 0.55}, "agreement": "The slab's 3 methods with dispersion span 0.10 eV, or 10% of r²SCAN+rVV10's value.", "zero_point_term_to_add_eV": {"r²SCAN+rVV10": -0.09}}, {"quantity": "reaction energy", "definition": "The energy of the products apart less that of the reactants apart. It's negative where the step releases energy. The surface after was relaxed from this path's end, and may not be in its lowest form.", "eV": {"r²SCAN+rVV10": -0.77, "HSE06-D3(BJ)": -0.75, "rev-vdW-DF2": -0.64, "RPBE": -0.37}, "agreement": "The slab's 3 methods with dispersion agree on the sign, and span 0.13 eV, or 17% of r²SCAN+rVV10's value. RPBE, without dispersion, has the same sign as r²SCAN+rVV10.", "zero_point_term_to_add_eV": {"r²SCAN+rVV10": -0.06}}, {"quantity": "reaction energy to the lowest product found", "definition": "The same equation's energy, to the lowest product of a separate search over sites and conformers, which a learned potential proposed and DFT relaxed. No path to that product was calculated. This case's series take this value. Its route or site, before it relaxed: in place of an OH bonded to one Hf, with the acid's other oxygen binding. In it Hf97 is bonded to O95, O105, O88, O109, O85, O129 and O78; O127 is bonded to C128 and Hf101; O129 is bonded to C128 and Hf97.", "eV": {"r²SCAN+rVV10": -1.09, "HSE06-D3(BJ)": -1.05, "rev-vdW-DF2": -0.95, "RPBE": -0.61}, "agreement": "The slab's 3 methods with dispersion agree on the sign, and span 0.14 eV, or 13% of r²SCAN+rVV10's value. RPBE, without dispersion, has the same sign as r²SCAN+rVV10."}, {"quantity": "reaction energy before anything leaves", "definition": "The energy of the path's end less that of the reactants apart.", "eV": {"r²SCAN+rVV10": -1.82, "HSE06-D3(BJ)": -1.76, "rev-vdW-DF2": -1.59, "RPBE": -0.92}, "agreement": "The slab's 3 methods with dispersion agree on the sign, and span 0.23 eV, or 13% of r²SCAN+rVV10's value. RPBE, without dispersion, has the same sign as r²SCAN+rVV10.", "zero_point_term_to_add_eV": {"r²SCAN+rVV10": 0.03}}, {"quantity": "desorption energy of what leaves", "definition": "The energy of the products apart less that of the path's end. It includes the surface's relaxation afterwards, and no barrier to it was searched for.", "eV": {"r²SCAN+rVV10": 1.05, "HSE06-D3(BJ)": 1.01, "rev-vdW-DF2": 0.95, "RPBE": 0.55}, "agreement": "The slab's 3 methods with dispersion agree on the sign, and span 0.10 eV, or 10% of r²SCAN+rVV10's value. RPBE, without dispersion, has the same sign as r²SCAN+rVV10.", "zero_point_term_to_add_eV": {"r²SCAN+rVV10": -0.09}}], "notes": ["DFT's first path had no barrier, and ended on the surface, before anything left, at -1.82 eV from the reactants apart in r²SCAN+rVV10. It then tried the proposed paths whose products the potential put lower. That gave a path whose saddles and end reach -1.34 eV, and whose last energy, with any further reactions, is -1.09 eV. It was less sound or not clearly better, so this record gives the first. The first's last energy is -0.77 eV.", "HSE06-D3(BJ)'s exact exchange is on VASP's coarser grid (PRECFOCK = Fast). "], "states": {"about": "All of these are r²SCAN+rVV10's, unless a key names another method. An atom's number is its place in the cell, and a bonded neighbour is any atom within about 1.3 times the sum of the covalent radii, which at a saddle can be a mere contact. Energies count from the surface before the step, with any arriving gas far away. Stiff vibrations are the harmonic ones above 1300 cm⁻¹, of the atoms around the reacting bonds alone. A slab's gap and edges are those of the whole thin slab at its k-points, surface states and underside included, so they aren't the material's own. Where a molecule has no bound empty level, its LUMO is a state of its box. The dipole is the whole cell's, and is positive where its positive end is on top. Bader's charges are from VASP's smooth valence density, in basins that critic2 found, and in tests lay up to 0.23 e from those of our DFT code (about 6% of Si's, and 10% of H's). ", "in_order": [{"state": "the surface before the step", "is": "a minimum", "lengths_Å": {"Hf97–O121": 2.04}, "stiff_vibrations_per_cm": [3113, 3812], "bonded_neighbours_Å": {"Hf97": "O121 2.04, O95 2.07, O88 2.12, O105 2.15, O109 2.19, O85 2.19, O78 2.32", "Hf108": "O82 1.99, O95 2.05, O115 2.12, O87 2.13, O110 2.16, O113 2.23", "O121": "H124 0.96, Hf97 2.04"}, "bader_charges_e": {"Hf97": 2.65, "Hf108": 2.65, "O121": -1.29}, "gap_eV": {"r²SCAN+rVV10": 4.84, "HSE06-D3(BJ)": 5.93}, "band_edges_from_the_vacuum_eV": {"r²SCAN+rVV10": {"highest_filled": -7.02, "lowest_empty": -2.18}, "HSE06-D3(BJ)": {"highest_filled": -7.75, "lowest_empty": -1.82}}, "dipole_e_Å": 0.01}, {"state": "the arriving gas", "is": "a molecule of CH₂O₂", "lengths_Å": {"O127–H130": 0.97}, "stiff_vibrations_per_cm": [1392, 1813, 3029, 3675], "bonded_neighbours_Å": {"O127": "H130 0.97, C128 1.34", "O129": "C128 1.20", "H130": "O127 0.97"}, "bader_charges_e": {"O127": -1.19, "O129": -1.2, "H130": 0.64}, "homo_lumo_gap_eV": {"r²SCAN+rVV10": 6.05, "HSE06-D3(BJ)": 7.46}}, {"state": "the path's start", "is": "no minimum, but the point from which DFT's free relaxation began, as the potential's search placed it", "energy_eV": -0.32, "lengths_Å": {"H130–O121": 2.57, "Hf108–O129": 4.16, "O127–H130": 0.98, "Hf97–O121": 2.07}}, {"state": "the path's end", "is": "a minimum", "energy_eV": -1.82, "lengths_Å": {"H130–O121": 1.01, "Hf108–O129": 2.14, "O127–H130": 1.56, "Hf97–O121": 2.18}, "stiff_vibrations_per_cm": [1351, 1402, 1611, 1620, 2822, 2973, 3818, 3820], "bonded_neighbours_Å": {"Hf97": "O95 2.05, O88 2.11, O105 2.14, O85 2.15, O109 2.16, O121 2.18, O78 2.21", "Hf108": "O95 2.07, O82 2.10, O129 2.14, O87 2.15, O115 2.19, O110 2.19, O113 2.23", "O121": "H124 0.96, H130 1.01, Hf97 2.18", "O127": "C128 1.24", "O129": "C128 1.28, Hf108 2.14", "H130": "O121 1.01"}, "bader_charges_e": {"Hf97": 2.67, "Hf108": 2.7, "O121": -1.35, "O127": -1.25, "O129": -1.27, "H130": 0.71}, "gap_eV": {"r²SCAN+rVV10": 4.75, "HSE06-D3(BJ)": 5.86}, "dipole_e_Å": 0.17}, {"state": "the surface after the step", "is": "a minimum", "lengths_Å": {"Hf108–O129": 2.22}, "stiff_vibrations_per_cm": [1369, 1413, 1571, 2996, 3862], "bonded_neighbours_Å": {"Hf97": "O95 2.01, O78 2.08, O109 2.10, O105 2.11, O88 2.12, O85 2.15", "Hf108": "O82 2.08, O95 2.09, O113 2.15, O115 2.17, O110 2.18, O87 2.21, O129 2.22", "O127": "C128 1.26, Hf101 2.22", "O129": "C128 1.26, Hf108 2.22"}, "bader_charges_e": {"Hf97": 2.62, "Hf108": 2.7, "O127": -1.25, "O129": -1.25}, "gap_eV": {"r²SCAN+rVV10": 4.75, "HSE06-D3(BJ)": 5.86}, "band_edges_from_the_vacuum_eV": {"r²SCAN+rVV10": {"highest_filled": -6.74, "lowest_empty": -1.98}, "HSE06-D3(BJ)": {"highest_filled": -7.46, "lowest_empty": -1.6}}, "dipole_e_Å": 0.15, "other_bonds_since_the_reactants": "Hf101–O127 formed"}, {"state": "the leaving gas", "is": "a molecule of H₂O", "lengths_Å": {"H130–O121": 0.96}, "stiff_vibrations_per_cm": [1629, 3777, 3881], "bonded_neighbours_Å": {"O121": "H124 0.96, H130 0.96", "H130": "O121 0.96"}, "bader_charges_e": {"O121": -1.23, "H130": 0.61}, "homo_lumo_gap_eV": {"r²SCAN+rVV10": 7.2, "HSE06-D3(BJ)": 7.95}}]}, "structures": {"about": "Positions in Å of the reacting groups and the atoms that hold them, with the vacuum along +z. The slab is periodic in its plane, so two bonded atoms may be printed a cell apart. The minima and saddles are r²SCAN+rVV10's.", "the path's start": "O78 -3.98 9.30 12.51; O82 -5.89 6.22 13.58; O85 -2.42 10.87 13.93; O87 -8.68 7.20 13.93; O88 -3.19 7.34 14.09; O95 -5.62 8.75 14.77; Hf97 -3.64 9.28 14.82; O105 -4.71 11.12 15.01; Hf108 -6.88 7.14 15.06; O109 -1.57 8.92 15.42; O110 -7.82 5.24 15.39; O113 -7.96 9.02 15.57; O115 -5.19 6.38 16.10; O121 -3.93 8.72 16.79; H124 -3.09 8.67 17.26; O127 -5.56 8.71 19.90; C128 -6.71 8.04 20.05; O129 -7.33 7.51 19.17; H130 -5.30 8.67 18.95; H131 -7.01 8.06 21.11", "the path's end": "O78 -3.98 9.31 12.54; O82 -5.85 6.25 13.62; O85 -2.41 10.88 13.90; O87 -8.67 7.22 13.96; O88 -3.17 7.34 14.08; O95 -5.60 8.76 14.87; Hf97 -3.62 9.30 14.72; O105 -4.70 11.13 14.96; Hf108 -6.90 7.18 15.19; O109 -1.62 8.92 15.44; O110 -7.81 5.19 15.32; O113 -7.97 9.10 15.52; O115 -5.09 6.32 16.07; O121 -3.85 9.11 16.88; H124 -3.11 8.79 17.40; O127 -6.07 8.78 18.12; C128 -7.02 7.99 18.17; O129 -7.37 7.14 17.27; H130 -4.73 8.90 17.32; H131 -7.65 7.99 19.07"}, "run_times": ["search for the step's paths with the learned potential PET-MAD and D3(BJ) (131 atoms): 5,854 s on 16 vCPUs (AMD EPYC).", "first guesses at the step's saddles with the learned potential PET-MAD and D3(BJ) (131 atoms): 452 s on 16 vCPUs (AMD EPYC).", "searches for saddles and their ends with a learned potential, and not DFT, 3 runs (131 atoms): 22 to 254 s each on one shared H100.", "turning groups about their bonds, with no energies: 3 s on 4 vCPUs (AMD EPYC).", "relaxations with a learned potential, and not DFT, 2 runs (128 to 131 atoms): 34 to 35 s each on one shared H100.", "checks of the proposed structures with the learned potential PET-MAD and D3(BJ), 2 runs (131 atoms): 65 to 253 s each on 8 vCPUs (AMD EPYC).", "r²SCAN+rVV10 relaxation in VASP, with the learned potential PET-MAD choosing the steps (126 atoms): 1,140 s on 16 vCPUs (Intel Xeon).", "r²SCAN+rVV10 single point in VASP, after a rough start in RPBE, 23 runs (126 to 131 atoms): 315 to 1,518 s each on 32 vCPUs (AMD EPYC, Intel Xeon).", "r²SCAN+rVV10 relaxation of a molecule in VASP, with the learned potential PET-MAD choosing the steps, 3 runs (3 to 5 atoms): 89 to 194 s each on 8 vCPUs (AMD EPYC, Intel Xeon).", "r²SCAN+rVV10 single point of a molecule in VASP, after a rough start in RPBE, 3 runs (3 to 5 atoms): 74 to 129 s each on 8 vCPUs (AMD EPYC, Intel Xeon).", "r²SCAN+rVV10 search for saddles and their ends in VASP, with the learned potential PET-MAD choosing the steps, 2 runs (131 atoms): 2,459 to 10,889 s each on 32 vCPUs (AMD EPYC, Intel Xeon).", "r²SCAN+rVV10 relaxation in VASP, with the learned potential PET-MAD choosing the steps, 17 runs (126 to 131 atoms): 465 to 3,569 s each on 32 vCPUs (AMD EPYC, Intel Xeon).", "search for the lowest product with the learned potential PET-MAD and D3(BJ) (131 atoms): 612 s on 16 vCPUs (AMD EPYC).", "rev-vdW-DF2 single point in VASP, after a rough start in RPBE, 9 runs (126 to 131 atoms): 225 to 1,068 s each on 16 vCPUs (AMD EPYC, Intel Xeon).", "RPBE single point in VASP, after a rough start in RPBE, 9 runs (126 to 131 atoms): 231 to 786 s each on 16 vCPUs (AMD EPYC, Intel Xeon).", "HSE06-D3(BJ) single point in VASP, after a rough start in RPBE, 9 runs (126 to 131 atoms): 1,306 to 6,108 s each on 32 vCPUs (AMD EPYC, Intel Xeon).", "rev-vdW-DF2 single point of a molecule in VASP, after a rough start in RPBE, 3 runs (3 to 5 atoms): 34 to 52 s each on 8 vCPUs (AMD EPYC, Intel Xeon).", "RPBE single point of a molecule in VASP, after a rough start in RPBE, 3 runs (3 to 5 atoms): 19 to 28 s each on 8 vCPUs (AMD EPYC, Intel Xeon).", "HSE06-D3(BJ) single point of a molecule in VASP, after a rough start in RPBE, 3 runs (3 to 5 atoms): 28 to 42 s each on 8 vCPUs (AMD EPYC).", "r²SCAN+rVV10 force constants by finite differences in VASP, 8 runs (126 to 131 atoms): 2,271 to 16,867 s each on 32 vCPUs (AMD EPYC, Intel Xeon).", "r²SCAN+rVV10 force constants by finite differences in VASP, 3 runs (3 to 5 atoms): 364 to 828 s each on 8 vCPUs (AMD EPYC, Intel Xeon)."]}